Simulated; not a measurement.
{"formula": "Ca2LaSnN", "space_group": "P4/mmm", "property": "band gap", "method": {"name": "HSE06, without phonons or spin–orbit coupling, but for the values that name the coupling", "program": "dft", "known_error": "In our tests HSE06 closed several narrow gaps, of up to 0.3 eV, and an optical one of 0.75 eV. A zero can also be false where the real crystal has a lower symmetry."}, "notes": ["The calculation keeps the crystal's symmetry, so it could miss a gap that needs orbitals or charges to order, or atoms to pair."], "caution": "The crystal's structure or ground state is in some doubt; see the notes after the results.", "structure": {"cell": {"a": 4.922, "c": 5.059}, "sites": [["Ca", "2e", 0, 0.5, 0.5], ["La", "1a", 0, 0, 0], ["Sn", "1c", 0.5, 0.5, 0], ["N", "1b", 0, 0, 0.5]], "relaxed_in": "r²SCAN", "starting_structure": "a calculated one from the Open Quantum Materials Database"}, "values": {"band_gap_eV": 0.0, "band_gap_with_spin_orbit_eV": 0.0}, "ground_state": {"method": "r²SCAN", "program": "dft", "energy_above_hull_meV_per_atom": 0, "band_gap_eV": 0.0, "band_gap_with_spin_orbit_eV": 0.0, "magnetic_order": "none"}, "notes_on_the_results": {"notes": ["The valence and conduction bands overlap, by at least 0.51 eV.", "When HSE06 is made self-consistent with spin–orbit coupling, any gap is still under 0.05 eV.", "The remaining notes are on the crystal's structure and ground state.", "The ground state's bands, in r²SCAN, touch or overlap only slightly, and that functional can close a real gap."]}, "run_times": {"this_property": ["HSE06 single point with band energies (5 atoms, 128 k-points, bands at 3 k-points): 36 s on 16 vCPUs (AMD EPYC).", "HSE06+SOC single point with band energies (5 atoms, 128 k-points, bands at 1 k-point): 2.5 min on 16 vCPUs (AMD EPYC).", "Together these used 50 vCPU-minutes."]}}